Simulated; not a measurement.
{"formula": "CsNa2PuCl6", "space_group": "R3", "property": "magnetic ordering temperature, exchange couplings and magnons", "method": {"name": "r²SCAN+U (U = 1 eV on Pu) fit to collinear orders' energies, with a classical Monte Carlo", "program": "The DFT code and UppASD 6.0.2", "known_error": "Our tests had too few crystals with such spins to give its error."}, "notes": ["These values belong to the calculated collinear order, which may well not be the real one, and another order would have others.", "The couplings are from the energies of collinear orders, with the relaxed crystal held. 10 runs were made, in cells of up to 40 atoms. The k-meshes have 12 to 25 points. The order's distortion, which is averaged out of the structure, is left out of these runs too. It lowers the calculated order, so the model can understate that order's stability and its ordering temperature.", "The remaining notes are on the crystal's structure and ground state.", "With spin–orbit coupling a gap in r²SCAN+U is usually too narrow, so it needn't be nearer the real one than the gap without.", "r²SCAN+U can choose the wrong magnetic order, or give one to a crystal that really has none."], "caution": "Some of these results are doubtful; see the notes after them.", "structure": {"cell": {"a": 7.275, "c": 19.855}, "sites": [["Cs", "3a", 0, 0, 0], ["Na", "3a", 0, 0, 0.2155], ["Na", "3a", 0, 0, 0.7334], ["Pu", "3a", 0, 0, 0.5377], ["Cl", "9b", 0.001, 0.3339, 0.4715], ["Cl", "9b", 0.1269, 0.7782, 0.2969]], "relaxed_in": "r²SCAN+U (U = 1 eV on Pu)", "starting_structure": "a calculated one from the Alexandria database"}, "values": {"curie_temperature_K": null}, "ground_state": {"method": "r²SCAN+U", "program": "dft", "energy_above_hull_meV_per_atom": 38, "magnetic_order": "ferromagnetic", "kind_of_order_is_decided_in_this_method": false}, "notes_on_the_results": {"notes": ["Because of the f moments of Pu, none of the figures below is given as a value.", "They are fitted to E = −Σ J e·e over pairs of unit vectors, so a positive J favours parallel spins. There are 2 couplings, out to 7.8 Å, which take in those of longer bonds. The fit misses the energies by 0.00 meV per spin, where those energies span 0.05 meV per spin. The spins are Pu 5.0 μB, by the orders' net moments. Spin–orbit coupling is left out, and the functional describes the f moments of Pu badly, so what follows may be far from the truth.", "No coupling reaches 0.01 meV, so its spins are as good as free, and there are no values.", "The remaining notes are on the crystal's structure and ground state.", "The ground state's moments on plutonium are the spins alone, without the orbital moments that spin–orbit coupling brings. The real moments on plutonium, and their order, may be quite different, or they may vanish.", "The magnetic order is undecided, since the lowest states are too close to rank with confidence. The spins lie 7.3 Å or more apart and hardly couple, so they would be paramagnetic at all but the lowest temperatures.", "An order of the f orbitals strains the crystal by up to 0.4% and shifts atoms by up to 0.03 Å, which is averaged out in the structure that is given."]}, "run_times": {"this_property": ["r²SCAN+U single point, 8 runs (spin-polarised): from 19 s (20 atoms, 18 k-points) to 5.3 min (40 atoms, 12 k-points) on 16 vCPUs, summing to 15 min.", "r²SCAN+U single point, 2 runs (20 atoms, 25 k-points, spin-polarised): 5.0 to 9.9 min each on 4 vCPUs (Intel Xeon).", "Together these used 5.0 vCPU-hours."]}}